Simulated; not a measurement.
{"formula": "Ca2Ni4Ge3Sb", "space_group": "P-4m2", "property": "electric field gradients and quadrupole couplings", "method": {"name": "r²SCAN", "program": "our DFT code", "known_error": "In our tests on 74 crystals, 83 quadrupole couplings of various elements lay typically 10% from the measured ones, and within 25% four times in five, though small ones can be far off."}, "notes": ["The gradients are for atoms at rest. Vzz is the tensor's principal value of largest size. A coupling is the size of eQVzz/h, for the isotope's tabulated quadrupole moment Q (Stone, IAEA, INDC(NDS)-0833, 2021). A site's number counts its element's sites in the structure's order.", "Spin–orbit coupling is left out, which can move the gradients at and beside Sb. In our tests it moved some heavy elements' by next to nothing, and Bi's in Bi₂Se₃ by over half."], "caution": "Some of these results are doubtful; see the notes after them.", "values": {"sites": {"Ca": {"Vzz_1e21_V_per_m2": 0.78, "asymmetry": 0.34, "isotope": "43Ca", "quadrupole_coupling_size_MHz": 0.773, "highest_NQR_line_MHz": 0.164}, "Ni1": {"Vzz_1e21_V_per_m2": 0.52, "asymmetry": 0.0, "isotope": "61Ni", "quadrupole_coupling_size_MHz": 2.03, "highest_NQR_line_MHz": 1.01}, "Ni2": {"Vzz_1e21_V_per_m2": 0.62, "asymmetry": 0.0, "isotope": "61Ni", "quadrupole_coupling_size_MHz": 2.41, "highest_NQR_line_MHz": 1.21}, "Ni3": {"Vzz_1e21_V_per_m2": -2.51, "asymmetry": 0.5, "isotope": "61Ni", "quadrupole_coupling_size_MHz": 9.83, "highest_NQR_line_MHz": 5.11}, "Ge1": {"Vzz_1e21_V_per_m2": -11.8, "asymmetry": 0.0, "isotope": "73Ge", "quadrupole_coupling_size_MHz": 55.9, "highest_NQR_line_MHz": 9.32}, "Ge2": {"Vzz_1e21_V_per_m2": -0.98, "asymmetry": 0.07, "isotope": "73Ge", "quadrupole_coupling_size_MHz": 4.64, "highest_NQR_line_MHz": 0.773}, "Sb": {"Vzz_1e21_V_per_m2": -20.0, "asymmetry": 0.0, "Vzz_axis": "along c", "isotope": "121Sb", "quadrupole_coupling_size_MHz": 263, "highest_NQR_line_MHz": 79.0}}}, "structure": {"cell": {"a": 4.18, "c": 9.737}, "sites": [["Ca", "2g", 0, 0.5, 0.2389], ["Ni", "1a", 0, 0, 0], ["Ni", "1b", 0.5, 0.5, 0], ["Ni", "2g", 0, 0.5, 0.6379], ["Ge", "1c", 0.5, 0.5, 0.5], ["Ge", "2g", 0, 0.5, 0.8818], ["Sb", "1d", 0, 0, 0.5]], "relaxed_in": "r²SCAN", "starting_structure": "a calculated one from the Alexandria database"}, "ground_state": {"method": "r²SCAN", "program": "our DFT code", "energy_above_hull_meV_per_atom": 82, "magnetic_order": "none"}, "notes_on_the_results": {"notes": ["By Löwdin's projections, Sb's p orbital along the axis of Vzz holds 1.35 electrons, and the two across it 1.08 each on average. These counts move charge from anions to cations, so they compare only between sites with like neighbours, and to about 0.03 electron. In our tests such counts followed large changes of a gradient, but not always those of about 10%.", "The gradient at Ni1, Ni2 and Ni3 is less sure than the known error says. In our repeats of gradients over 0.3 × 10²¹ V/m² that passed our other checks, our DFT code's and VASP's sizes differed by over a quarter at 17 of 48 sites of Ni and 12 of 44 of Ir, against 4% of all others.", "At Ca, Ni1, Ni2, Ni3, Ge1 and Ge2, a coarser mesh of k-points may change the gradient by up to a quarter, or by 0.04 × 10²¹ V/m² where it is small."]}, "run_times": {"this_property": ["Our DFT code, r²SCAN single point with electric field gradients, 2 runs (10 atoms): 22 s (1,152 k-points) and 31 s (2,352 k-points) on 16 vCPUs (AMD EPYC).", "Our DFT code, r²SCAN single point (10 atoms, 576 k-points): 54 s on 4 vCPUs (AMD EPYC).", "Together these used 18 vCPU-minutes."]}}